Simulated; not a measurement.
{"formula": "Ni5Zn4", "space_group": "I4/mmm", "property": "orbital make-up of the electronic states", "method": {"name": "r²SCAN, with Löwdin's projections of the states", "program": "our DFT code", "known_error": "In our tests on 61 crystals, our DFT code and VASP agreed within 0.05 eV on a centre and 1 point on a share nine times in ten, but another choice of orbitals often changes a share by 10 to 60% of itself, and typically moves a centre by 0.1 eV, or by 0.3 for an early metal's d and 0.7 for a metal's p."}, "notes": ["Our DFT code projects the states on free atoms' orbitals, made orthogonal by Löwdin's method, and our own script averages over energy, so counts and shares are approximate.", "A shell's centre is the mean energy of the middle 80% of its filled states, over all its element's atoms, and its marks are the means around their 10% and 90% points. Its count includes its share of the bonds, so a formally empty shell has one too.", "In our tests against measurement (in arXiv:1505.05245 and arXiv:2007.11150), r²SCAN put the d states of Zn and Cd 1.6 to 3.2 eV too high.", "Energies are from the Fermi level, and states are counted down to −12 eV, or −17 for Zn 3d. A shell may have gaps between its marks, so its centre is a mean and needn't be a level. Weight in a distant band can pull a mark far out, and the centre too.", "Densities of states are of both spins, and are converged to about 5%, except beside narrow peaks and in dips. Those at the Fermi level are averaged over about 0.1 eV, so beside a steep edge they take in its tail.", "The rest of the states lies in shells that aren't named, such as most elements' outer s, or in no orbital, as between the atoms. Most metals' empty p shells aren't projected on, so their neighbours' counts and shares take in part of that weight."], "caution": "The crystal's structure or ground state is in some doubt; see the notes after the results.", "values": {"filled_shells": {"Ni 3d": {"electrons_per_atom": 9.0, "centre_eV": -1.65, "lower_mark_eV": -3.3, "upper_mark_eV": -0.5}, "Zn 3d": {"electrons_per_atom": 10.0, "centre_eV": -7.46, "lower_mark_eV": -8.0, "upper_mark_eV": -6.9}}, "states_at_the_fermi_level_per_eV_per_atom": 0.56, "mean_states_per_eV_per_atom_in_ranges_from_the_fermi_level": {"−1.5 to 0 eV": 1.68, "−0.3 to 0 eV": 0.72, "0 to 0.3 eV": 0.38, "0 to 1.5 eV": 0.37}, "shares_at_the_fermi_level_percent": {"Ni 3d": 77, "Zn 3d": 1, "the rest": 22}, "states_at_the_fermi_level_per_eV_per_atom_of_its_element": {"Ni 3d": 0.78, "Zn 3d": 0.012}}, "structure": {"cell": {"a": 7.553, "c": 3.662}, "sites": [["Ni", "2a", 0, 0, 0], ["Ni", "8h", 0.3352, 0.3352, 0], ["Zn", "8i", 0.3173, 0, 0]], "relaxed_in": "r²SCAN", "starting_structure": "a calculated one from the Alexandria database"}, "ground_state": {"method": "r²SCAN", "program": "our DFT code", "energy_above_hull_meV_per_atom": 72, "magnetic_order": "ferromagnetic", "kind_of_order_is_decided_in_this_method": false}, "notes_on_the_results": {"notes": ["Within 1.5 eV of the Fermi level the density of states, per eV and atom and averaged over about 0.1 eV, is highest (2.58) at −0.65 eV. It stays above half of that from −1.28 to −0.33 eV. Within 1.5 eV of the Fermi level it is lowest (0.29) at +0.30 eV.", "The remaining notes are on the crystal's structure and ground state.", "The magnetic order is undecided, since the lowest states are too close to rank with confidence. DFT often gives a metal weak moments that the real one lacks, so this one's may not be real."]}, "run_times": {"this_property": ["Our DFT code, r²SCAN single point with density of states (9 atoms, 11×11×11 k-mesh, 20×20×20 k-mesh for the density of states, spin-polarised): 88 s on 16 vCPUs (AMD EPYC)."]}}